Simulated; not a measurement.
{"formula": "FrTiVF6", "space_group": "Imma", "property": "Bader charges", "method": {"name": "r²SCAN+U (U = 1.4 eV on Ti and 1 eV on V), with Bader's analysis of the density", "program": "our DFT code", "known_error": "In our tests on over 100 crystals, our DFT code's and VASP's mean charges of an element differed by 0.01 e in the median, and by about 0.3 e at most, in perchlorates, where our DFT code's match a calculation with all the electrons."}, "notes": ["A Bader charge is not an oxidation state: in a salt it's usually smaller, and in an alloy it also counts how the atoms share the space.", "Our own script averages the atoms' charges, and gives any maximum of the density on a bond between two like atoms of a non-metal or metalloid to those atoms.", "The values leave out spin–orbit coupling.", "The remaining notes are on the crystal's structure and ground state.", "Nearly all the compounds of Fr from which the hull is built are copies of like elements' compounds, so a missing competing phase is likelier than usual.", "In our tests on five chlorides and bromides, the gap in r²SCAN with a U was up to 1.5 eV too narrow. We have tested no fluoride, whose gap may be several eV too narrow.", "r²SCAN+U can choose the wrong magnetic order, or give one to a crystal that really has none."], "structure": {"cell": {"a": 7.581, "b": 7.526, "c": 10.549}, "sites": [["Fr", "4e", 0, 0.25, 0.6203], ["Ti", "4a", 0, 0, 0], ["V", "4c", 0.25, 0.25, 0.25], ["F", "4e", 0, 0.25, 0.3252], ["F", "4e", 0, 0.25, 0.9311], ["F", "16j", 0.1892, 0.0495, 0.1216]], "relaxed_in": "r²SCAN+U (U = 1.4 eV on Ti and 1 eV on V)", "starting_structure": "a guess, made by putting other elements into another crystal's structure, with its cell estimated from like compounds, by learned potentials and a fit to DFT's volumes"}, "values": {"mean_charges_e": {"Fr": 0.96, "Ti": 2.19, "V": 1.65, "F": -0.8}, "mean_basin_volumes_Å3": {"Fr": 42.2, "Ti": 8.1, "V": 10.2, "F": 15.0}}, "ground_state": {"method": "r²SCAN+U", "program": "our DFT code", "energy_above_hull_meV_per_atom": 0, "magnetic_order": "ferromagnetic"}, "run_times": {"this_property": ["Our DFT code, r²SCAN+U single point with Bader charges (18 atoms, 192 k-points, spin-polarised): 23 s on 16 vCPUs (AMD EPYC)."]}}